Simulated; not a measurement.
{"formula": "IrPdSb6", "space_group": "C2/m", "property": "orbital make-up of the electronic states", "method": {"name": "r²SCAN+rVV10, with Löwdin's projections of the states", "program": "our DFT code", "known_error": "In our tests on 61 crystals, our DFT code and VASP agreed within 0.05 eV on a centre and 1 point on a share nine times in ten, but another choice of orbitals often changes a share by 10 to 60% of itself, and typically moves a centre by 0.1 eV, or by 0.3 for an early metal's d and 0.7 for a metal's p."}, "notes": ["Our DFT code projects the states on free atoms' orbitals, made orthogonal by Löwdin's method, and our own script averages over energy, so counts and shares are approximate.", "A shell's centre is the mean energy of the middle 80% of its filled states, over all its element's atoms, and its marks are the means around their 10% and 90% points. Its count includes its share of the bonds, so a formally empty shell has one too.", "Energies are from the Fermi level, and states are counted down to −12 eV, or −17 for Sb 5s and Sb 5p. A shell may have gaps between its marks, so its centre is a mean and needn't be a level. Weight in a distant band can pull a mark far out, and the centre too.", "Densities of states are of both spins, and are converged to about 5%, except beside narrow peaks and in dips. Those at the Fermi level are averaged over about 0.1 eV, so beside a steep edge they take in its tail.", "The rest of the states lies in shells that aren't named, such as most elements' outer s, or in no orbital, as between the atoms. Most metals' empty p shells aren't projected on, so their neighbours' counts and shares take in part of that weight.", "These states are calculated without spin–orbit coupling, which would split Ir 5d and Sb 5p."], "structure": {"cell": {"a": 13.189, "b": 9.356, "c": 9.382, "beta": 134.57}, "sites": [["Ir", "4e", 0.25, 0.25, 0], ["Pd", "4f", 0.25, 0.25, 0.5], ["Sb", "4i", 0.1531, 0, 0.3086], ["Sb", "4i", 0.1622, 0, 0.0111], ["Sb", "8j", 0.002, 0.3463, 0.8441], ["Sb", "8j", 0.1534, 0.1583, 0.6571]], "relaxed_in": "r²SCAN+rVV10", "starting_structure": "a calculated one from the Alexandria database"}, "values": {"filled_shells": {"Ir 5d": {"electrons_per_atom": 8.1, "centre_eV": -3.66, "lower_mark_eV": -5.9, "upper_mark_eV": -2.1}, "Pd 4d": {"electrons_per_atom": 9.2, "centre_eV": -4.42, "lower_mark_eV": -5.9, "upper_mark_eV": -3.0}, "Sb 5s": {"electrons_per_atom": 1.7, "centre_eV": -9.96, "lower_mark_eV": -12.3, "upper_mark_eV": -4.9}, "Sb 5p": {"electrons_per_atom": 3.2, "centre_eV": -3.83, "lower_mark_eV": -7.8, "upper_mark_eV": -1.6}}, "states_at_the_fermi_level_per_eV_per_atom": 0.41, "mean_states_per_eV_per_atom_in_ranges_from_the_fermi_level": {"−1.5 to 0 eV": 0.19, "−0.3 to 0 eV": 0.34, "0 to 0.3 eV": 0.46, "0 to 1.5 eV": 0.5}, "shares_at_the_fermi_level_percent": {"Sb 5p": 51, "Sb 5s": 17, "Ir 5d": 13, "Pd 4d": 13, "the rest": 5}, "states_at_the_fermi_level_per_eV_per_atom_of_its_element": {"Ir 5d": 0.45, "Pd 4d": 0.44, "Sb 5s": 0.093, "Sb 5p": 0.28}}, "ground_state": {"method": "r²SCAN+rVV10", "program": "our DFT code", "energy_above_hull_meV_per_atom": 42, "magnetic_order": "none"}, "notes_on_the_results": {"notes": ["Within 1.5 eV of the Fermi level the density of states, per eV and atom and averaged over about 0.1 eV, is highest (0.62) at +0.40 eV. Within 1.5 eV of the Fermi level it is lowest (0.007) at −0.75 eV."]}, "run_times": {"this_property": ["Our DFT code, r²SCAN+rVV10 single point with density of states (16 atoms, 6×6×6 k-mesh, 10×10×10 k-mesh for the density of states): 80 s on 16 vCPUs (AMD EPYC)."]}}